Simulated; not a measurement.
{"formula": "LaAg5", "space_group": "P6/mmm", "property": "relaxed structure and formation energy", "method": {"name": "r²SCAN", "program": "dft", "known_error": "On alloys and other crystals with few anions or none in our tests, it missed measured formation enthalpies by 0.05 eV per atom and volumes by 1.5% on average. Its competing phases and elements may have used any of our builds. Put on one zero, their energies agreed within 0.13 meV per atom in nine of ten, but about one magnetic run in fifty ended in another state."}, "notes": ["A learned potential took the relaxation's first steps, and DFT finished it. No distortion of lower symmetry was looked for, except any that an order of spins or orbitals brings, so the crystal may be unstable against one.", "The hull is built from a list of measured and predicted phases of these elements, in the same method. Most of those were relaxed by a learned potential and then loosely by DFT, which in a few left the potential's cell as it was.", "In our tests the cohesive energies of 22 transition metals missed by 0.4 eV per atom on average, and a compound carries its elements' errors in proportion.", "The states at the Fermi level are averaged over about 0.1 eV.", "A label such as Ag1 counts that element's sites, in the structure's order.", "The formation energy is relative to double hcp La and fcc Ag."], "caution": "Some of these results are doubtful; see the notes after them.", "structure": {"cell": {"a": 5.609, "c": 4.675}, "sites": [["La", "1a", 0, 0, 0], ["Ag", "2c", "1/3", "2/3", 0], ["Ag", "3g", 0.5, 0, 0.5]], "relaxed_in": "r²SCAN", "before_relaxation": {"source": "a calculated one from the Alexandria database", "space_group": "P6/mmm", "cell": {"a": 5.634, "c": 4.767}, "sites": [["La", "1a", 0, 0, 0], ["Ag", "2c", "1/3", "2/3", 0], ["Ag", "3g", 0.5, 0, 0.5]]}}, "values": {"formation_energy_eV_per_atom": -0.16, "energy_above_hull_meV_per_atom": 36, "cohesive_energy_eV_per_atom": 3.21, "band_gap_eV": 0.0, "states_at_fermi_level_per_eV_per_atom": 0.52, "unenhanced_sommerfeld_coefficient_mJ_per_K2_per_mol_of_atoms": 1.23, "density_g_per_cm3": 8.84, "volume_Å3_per_atom": 21.23, "magnetic_order": "none", "dimensions_of_bonding": 3, "is_polar": false, "nearest_neighbours_Å": {"Ag–Ag": 2.8, "La–Ag": 3.24}, "neighbours": {"La": "18 Ag (6 at 3.24 and 12 at 3.65 Å)", "Ag1": "9 Ag (6 at 2.84 and 3 at 3.24 Å) and 3 La at 3.24 Å", "Ag2": "8 Ag (4 at 2.80 and 4 at 2.84 Å) and 4 La at 3.65 Å [icosahedron]"}, "lowest_mixture_of_other_formulas": [{"formula": "La14Ag51", "space_group": "P-6", "share_of_atoms": 0.774, "formation_energy_eV_per_atom": -0.253, "structure_is_from": "the Materials Project"}, {"formula": "Ag", "share_of_atoms": 0.226}], "energy_above_that_mixture_meV_per_atom": 36}, "notes_on_the_results": {"notes": ["Another structure of this formula, one from Alexandria in space group F-43m, lies 28 meV per atom below the crystal. That structure has a formation energy of −0.188 eV per atom and 20.4 Å³ per atom, and is listed with 6 atoms in its primitive cell. On its own mesh of k-points, that structure's gap is zero in r²SCAN.", "The relaxed crystal is itself among the listed phases, one built by analogy with a form of LaCu₅.", "No lower state came from starting with parallel or opposed spins."]}, "run_times": {"relaxation_and_ground_state": ["The learned potential PET-MAD, first guess at the structure, which DFT may not use (6 atoms): 16 s on 4 vCPUs (Intel Xeon).", "r²SCAN single point, 8 runs: from 11 s (6 atoms, 392 k-points, light settings) to 35 s (12 atoms, 196 k-points, spin-polarised, light settings) on 4 vCPUs (Intel Xeon), summing to 2.4 min.", "r²SCAN single point, 2 runs (12 atoms, 192 k-points, spin-polarised, light settings): 20 to 29 s each on 16 vCPUs (Intel Xeon).", "r²SCAN relaxation (6 atoms, 392 k-points, 4 steps): 19 s on 4 vCPUs (Intel Xeon).", "r²SCAN single point with band energies (6 atoms, 441 k-points, bands at 152 k-points): 15 s on 4 vCPUs (AMD EPYC).", "Together these used 26 vCPU-minutes."]}}